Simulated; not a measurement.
{"material": "amorphous Sr₀.₈Mg₀.₂O₁ on 4H-SiC", "family": "amorphous insulators on GaN and silicon carbide", "design": {"channel": "4H-SiC", "host": "Sr", "guest": "Mg", "share": 0.2, "nitrogen": 0}, "what": "one periodic stack of amorphous Sr₀.₈Mg₀.₂O₁ and 4H-SiC(0001), with two interfaces", "formula": "Mg10Sr40C120H24O62Si120", "method": "Quenched from the melt with the learned potential PET-MAD, and partly relaxed in r²SCAN with the channel's inner planes held. The barriers use this stack's line-up, HSE06 edges for the channel, and dielectric-dependent PBE0 edges for the vibrating glass. The channel is two mirrored halves, whose backs are capped with hydrogen and face each other across a gap.", "check_against_measurements": {"summary": "Barriers for holes were compared with 18 photoemission values from three groups, mostly of simple oxides on GaN. A change of insulator within one group's values was 0.63 eV off, against 1.03 eV for predicting no change, but among the metal oxides alone it was hardly better than predicting no change. Barriers for electrons failed the same check (1.6 eV off, no better than no change), and oxynitrides, the interface's own dipole and the other properties are unchecked.", "properties": {"barrier for holes": {"bar": "missed, with an error in a change of 0.63 eV, where 0.5 was allowed and predicting no change gives 1.03", "least_change_taken_as_resolved": "0.65 eV"}}, "failed": {"barrier for electrons": "an error in a change of 1.63 eV, against a bar of 0.50 and 1.60 for predicting no change"}}, "known_limit": "Against 12 measured cases on GaN and SiC, ten of this method's conduction edges were within about 0.8 eV, as often high as low. MgO's was about 3 eV too low, and that of an oxide of Al and Ti 1.5 eV too high. So a change in the barrier for electrons between insulators was no better than predicting none.", "caveats": ["By our own rule, a cell is partly crystallised if its cations' strongest Bragg peak is over half a perfect crystal's. Glassy ones have 0.15 to 0.4 of it, and some lie between.", "The hybrid's gaps of these glasses can miss those of real films by about 2 eV either way. Silica's is 9.9 eV against a measured 8.9 (Afanas'ev and Stesmans, 2000), and MgO's barriers on GaN are 2.3 eV for holes and 0.1 for electrons, against a measured 1.2 and 2.8 (Supardan and colleagues, 2019)."], "quench_ps": 13.8, "partly_crystallised": false, "strongest_bragg_peak_of_the_cations": 0.222, "barriers_ev": {"electrons": -1.042, "holes": 2.492}, "r2scan_gap_at_one_k_point_ev": 1.359, "largest_force_left_ev_angstrom": 0.552, "structure_from_learned_potential": {"lattice_angstrom": [[9.228, 5.328, 0.0], [-9.228, 5.328, 0.0], [0.0, 0.0, 51.204]], "sites_fractional": [["Si", 0.9996, 0.5024, 0.5236], ["Si", 0.1661, 0.8354, 0.5358], ["Si", 0.0026, 0.007, 0.5385], ["Si", 0.1719, 0.3406, 0.537], ["Si", 0.3311, 0.6689, 0.5362], ["Si", 0.3331, 0.1669, 0.5347], ["Si", 0.5016, 0.4983, 0.5366], ["Si", 0.6672, 0.8322, 0.5373], ["Si", 0.5005, 0.0014, 0.5359], ["Si", 0.6665, 0.3325, 0.5352], ["Si", 0.8372, 0.6694, 0.5371], ["Si", 0.8361, 0.1742, 0.537], ["C", 0.1673, 0.67, 0.5219], ["C", 0.3334, 0.9991, 0.5228], ["C", 0.1669, 0.1713, 0.5238], ["C", 0.336, 0.5044, 0.5237], ["C", 0.4997, 0.8338, 0.5239], ["C", 0.5011, 0.3336, 0.5225], ["C", 0.6693, 0.6668, 0.524], ["C", 0.8343, 0.0039, 0.5249], ["C", 0.6676, 0.1671, 0.5231], ["C", 0.8315, 0.5012, 0.5224], ["C", 0.0007, 0.8377, 0.5241], ["C", 0.0033, 0.3359, 0.5225], ["Si", 0.1685, 0.6688, 0.4848], ["Si", 0.3333, 0.0, 0.4862], ["Si", 0.1665, 0.1674, 0.4868], ["Si", 0.3345, 0.5007, 0.4867], ["Si", 0.5005, 0.8334, 0.4868], ["Si", 0.4997, 0.3331, 0.4862], ["Si", 0.6672, 0.6672, 0.4869], ["Si", 0.8332, 0.0002, 0.4873], ["Si", 0.666, 0.1656, 0.4864], ["Si", 0.8312, 0.5004, 0.485], ["Si", 0.9998, 0.8352, 0.4869], ["Si", 0.0006, 0.3318, 0.4852], ["C", 0.1667, 0.5, 0.4738], ["C", 0.3333, 0.8333, 0.4738], ["C", 0.1667, 1.0, 0.4738], ["C", 0.3333, 0.3333, 0.4738], ["C", 0.5, 0.6667, 0.4738], ["C", 0.5, 0.1667, 0.4738], ["C", 0.6667, 0.5, 0.4738], ["C", 0.8333, 0.8333, 0.4738], ["C", 0.6667, 1.0, 0.4738], ["C", 0.8333, 0.3333, 0.4738], ["C", 0.0, 0.6667, 0.4738], ["C", 0.0, 0.1667, 0.4738], ["Si", 0.1667, 0.5, 0.4368], ["Si", 0.3333, 0.8333, 0.4368], ["Si", 0.1667, 1.0, 0.4368], ["Si", 0.3333, 0.3333, 0.4368], ["Si", 0.5, 0.6667, 0.4368], ["Si", 0.5, 0.1667, 0.4368], ["Si", 0.6667, 0.5, 0.4368], ["Si", 0.8333, 0.8333, 0.4368], ["Si", 0.6667, 1.0, 0.4368], ["Si", 0.8333, 0.3333, 0.4368], ["Si", 0.0, 0.6667, 0.4368], ["Si", 0.0, 0.1667, 0.4368], ["C", 0.1667, 0.6667, 0.4245], ["C", 0.3333, 0.0, 0.4245], ["C", 0.1667, 0.1667, 0.4245], ["C", 0.3333, 0.5, 0.4245], ["C", 0.5, 0.8333, 0.4245], ["C", 0.5, 0.3333, 0.4245], ["C", 0.6667, 0.6667, 0.4245], ["C", 0.8333, 0.0, 0.4245], ["C", 0.6667, 0.1667, 0.4245], ["C", 0.8333, 0.5, 0.4245], ["C", 0.0, 0.8333, 0.4245], ["C", 0.0, 0.3333, 0.4245], ["Si", 0.1667, 0.6667, 0.3877], ["Si", 0.3333, 0.0, 0.3877], ["Si", 0.1667, 0.1667, 0.3877], ["Si", 0.3333, 0.5, 0.3877], ["Si", 0.5, 0.8333, 0.3877], ["Si", 0.5, 0.3333, 0.3877], ["Si", 0.6667, 0.6667, 0.3877], ["Si", 0.8333, 0.0, 0.3877], ["Si", 0.6667, 0.1667, 0.3877], ["Si", 0.8333, 0.5, 0.3877], ["Si", 0.0, 0.8333, 0.3877], ["Si", 0.0, 0.3333, 0.3877], ["C", 1.0, 0.5, 0.3755], ["C", 0.1667, 0.8333, 0.3755], ["C", 0.0, 0.0, 0.3755], ["C", 0.1667, 0.3333, 0.3755], ["C", 0.3333, 0.6667, 0.3755], ["C", 0.3333, 0.1667, 0.3755], ["C", 0.5, 0.5, 0.3755], ["C", 0.6667, 0.8333, 0.3755], ["C", 0.5, 1.0, 0.3755], ["C", 0.6667, 0.3333, 0.3755], ["C", 0.8333, 0.6667, 0.3755], ["C", 0.8333, 0.1667, 0.3755], ["Si", 1.0, 0.5, 0.3385], ["Si", 0.1667, 0.8333, 0.3385], ["Si", 0.0, 0.0, 0.3385], ["Si", 0.1667, 0.3333, 0.3385], ["Si", 0.3333, 0.6667, 0.3385], ["Si", 0.3333, 0.1667, 0.3385], ["Si", 0.5, 0.5, 0.3385], ["Si", 0.6667, 0.8333, 0.3385], ["Si", 0.5, 1.0, 0.3385], ["Si", 0.6667, 0.3333, 0.3385], ["Si", 0.8333, 0.6667, 0.3385], ["Si", 0.8333, 0.1667, 0.3385], ["C", 0.1667, 0.6667, 0.3262], ["C", 0.3333, 0.0, 0.3262], ["C", 0.1667, 0.1667, 0.3262], ["C", 0.3333, 0.5, 0.3262], ["C", 0.5, 0.8333, 0.3262], ["C", 0.5, 0.3333, 0.3262], ["C", 0.6667, 0.6667, 0.3262], ["C", 0.8333, 0.0, 0.3262], ["C", 0.6667, 0.1667, 0.3262], ["C", 0.8333, 0.5, 0.3262], ["C", 0.0, 0.8333, 0.3262], ["C", 0.0, 0.3333, 0.3262], ["H", 0.1667, 0.6667, 0.3053], ["H", 0.3333, 0.0, 0.3053], ["H", 0.1667, 0.1667, 0.3053], ["H", 0.3333, 0.5, 0.3053], ["H", 0.5, 0.8333, 0.3053], ["H", 0.5, 0.3333, 0.3053], ["H", 0.6667, 0.6667, 0.3053], ["H", 0.8333, 0.0, 0.3053], ["H", 0.6667, 0.1667, 0.3053], ["H", 0.8333, 0.5, 0.3053], ["H", 0.0, 0.8333, 0.3053], ["H", 0.0, 0.3333, 0.3053], ["Si", 0.001, 0.4984, 0.9999], ["Si", 0.168, 0.8325, 0.9977], ["Si", 0.0008, 0.9976, 0.9987], ["Si", 0.1679, 0.3336, 0.0012], ["Si", 0.3334, 0.668, 1.0], ["Si", 0.3311, 0.1659, 0.9992], ["Si", 0.5011, 0.4987, 0.9996], ["Si", 0.6655, 0.8286, 0.9993], ["Si", 0.5024, 0.9988, 0.9995], ["Si", 0.6663, 0.3333, 0.0003], ["Si", 0.8322, 0.6663, 0.9989], ["Si", 0.8359, 0.1646, 0.0012], ["C", 0.166, 0.6665, 0.0118], ["C", 0.3347, 0.9993, 0.0112], ["C", 0.1658, 0.1648, 0.0122], ["C", 0.3348, 0.5008, 0.0125], ["C", 0.5014, 0.8335, 0.0121], ["C", 0.4991, 0.3314, 0.0121], ["C", 0.6664, 0.6649, 0.0123], ["C", 0.8335, 0.9969, 0.0119], ["C", 0.6686, 0.1661, 0.0122], ["C", 0.8336, 0.4996, 0.0119], ["C", 0.0014, 0.8325, 0.0112], ["C", 0.0001, 0.332, 0.0129], ["Si", 0.1663, 0.667, 0.0488], ["Si", 0.3333, 0.9995, 0.0485], ["Si", 0.1665, 0.1659, 0.049], ["Si", 0.3339, 0.5004, 0.0491], ["Si", 0.5002, 0.8334, 0.049], ["Si", 0.4997, 0.333, 0.049], ["Si", 0.6666, 0.6664, 0.049], ["Si", 0.8335, 0.9991, 0.049], ["Si", 0.6668, 0.1665, 0.0492], ["Si", 0.8334, 0.5003, 0.0489], ["Si", 0.0005, 0.8333, 0.0484], ["Si", 0.9999, 0.3332, 0.0495], ["C", 0.1667, 0.5, 0.0614], ["C", 0.3333, 0.8333, 0.0614], ["C", 0.1667, 1.0, 0.0614], ["C", 0.3333, 0.3333, 0.0614], ["C", 0.5, 0.6667, 0.0614], ["C", 0.5, 0.1667, 0.0614], ["C", 0.6667, 0.5, 0.0614], ["C", 0.8333, 0.8333, 0.0614], ["C", 0.6667, 1.0, 0.0614], ["C", 0.8333, 0.3333, 0.0614], ["C", 0.0, 0.6667, 0.0614], ["C", 0.0, 0.1667, 0.0614], ["Si", 0.1667, 0.5, 0.0983], ["Si", 0.3333, 0.8333, 0.0983], ["Si", 0.1667, 1.0, 0.0983], ["Si", 0.3333, 0.3333, 0.0983], ["Si", 0.5, 0.6667, 0.0983], ["Si", 0.5, 0.1667, 0.0983], ["Si", 0.6667, 0.5, 0.0983], ["Si", 0.8333, 0.8333, 0.0983], ["Si", 0.6667, 1.0, 0.0983], ["Si", 0.8333, 0.3333, 0.0983], ["Si", 0.0, 0.6667, 0.0983], ["Si", 0.0, 0.1667, 0.0983], ["C", 0.1667, 0.6667, 0.1107], ["C", 0.3333, 0.0, 0.1107], ["C", 0.1667, 0.1667, 0.1107], ["C", 0.3333, 0.5, 0.1107], ["C", 0.5, 0.8333, 0.1107], ["C", 0.5, 0.3333, 0.1107], ["C", 0.6667, 0.6667, 0.1107], ["C", 0.8333, 0.0, 0.1107], ["C", 0.6667, 0.1667, 0.1107], ["C", 0.8333, 0.5, 0.1107], ["C", 0.0, 0.8333, 0.1107], ["C", 0.0, 0.3333, 0.1107], ["Si", 0.1667, 0.6667, 0.1475], ["Si", 0.3333, 0.0, 0.1475], ["Si", 0.1667, 0.1667, 0.1475], ["Si", 0.3333, 0.5, 0.1475], ["Si", 0.5, 0.8333, 0.1475], ["Si", 0.5, 0.3333, 0.1475], ["Si", 0.6667, 0.6667, 0.1475], ["Si", 0.8333, 0.0, 0.1475], ["Si", 0.6667, 0.1667, 0.1475], ["Si", 0.8333, 0.5, 0.1475], ["Si", 0.0, 0.8333, 0.1475], ["Si", 0.0, 0.3333, 0.1475], ["C", 1.0, 0.5, 0.1597], ["C", 0.1667, 0.8333, 0.1597], ["C", 0.0, 0.0, 0.1597], ["C", 0.1667, 0.3333, 0.1597], ["C", 0.3333, 0.6667, 0.1597], ["C", 0.3333, 0.1667, 0.1597], ["C", 0.5, 0.5, 0.1597], ["C", 0.6667, 0.8333, 0.1597], ["C", 0.5, 1.0, 0.1597], ["C", 0.6667, 0.3333, 0.1597], ["C", 0.8333, 0.6667, 0.1597], ["C", 0.8333, 0.1667, 0.1597], ["Si", 1.0, 0.5, 0.1967], ["Si", 0.1667, 0.8333, 0.1967], ["Si", 0.0, 0.0, 0.1967], ["Si", 0.1667, 0.3333, 0.1967], ["Si", 0.3333, 0.6667, 0.1967], ["Si", 0.3333, 0.1667, 0.1967], ["Si", 0.5, 0.5, 0.1967], ["Si", 0.6667, 0.8333, 0.1967], ["Si", 0.5, 1.0, 0.1967], ["Si", 0.6667, 0.3333, 0.1967], ["Si", 0.8333, 0.6667, 0.1967], ["Si", 0.8333, 0.1667, 0.1967], ["C", 0.1667, 0.6667, 0.209], ["C", 0.3333, 0.0, 0.209], ["C", 0.1667, 0.1667, 0.209], ["C", 0.3333, 0.5, 0.209], ["C", 0.5, 0.8333, 0.209], ["C", 0.5, 0.3333, 0.209], ["C", 0.6667, 0.6667, 0.209], ["C", 0.8333, 0.0, 0.209], ["C", 0.6667, 0.1667, 0.209], ["C", 0.8333, 0.5, 0.209], ["C", 0.0, 0.8333, 0.209], ["C", 0.0, 0.3333, 0.209], ["H", 0.1667, 0.6667, 0.2299], ["H", 0.3333, 0.0, 0.2299], ["H", 0.1667, 0.1667, 0.2299], ["H", 0.3333, 0.5, 0.2299], ["H", 0.5, 0.8333, 0.2299], ["H", 0.5, 0.3333, 0.2299], ["H", 0.6667, 0.6667, 0.2299], ["H", 0.8333, 0.0, 0.2299], ["H", 0.6667, 0.1667, 0.2299], ["H", 0.8333, 0.5, 0.2299], ["H", 0.0, 0.8333, 0.2299], ["H", 0.0, 0.3333, 0.2299], ["O", 0.1536, 0.084, 0.7207], ["O", 0.6306, 0.243, 0.8703], ["Sr", 0.6271, 0.9471, 0.746], ["Sr", 0.9143, 0.5907, 0.6642], ["Mg", 0.4808, 0.0604, 0.6354], ["O", 0.8245, 0.6658, 0.9675], ["O", 0.2492, 0.3464, 0.8023], ["Sr", 0.6928, 0.7557, 0.6582], ["Sr", 0.67, 0.4931, 0.5996], ["O", 0.5887, 0.1482, 0.7323], ["O", 0.1671, 0.8178, 0.567], ["O", 0.3296, 0.1639, 0.9672], ["Mg", 0.3298, 0.5014, 0.9544], ["Mg", 0.8273, 0.3252, 0.9529], ["O", 0.914, 0.7902, 0.6429], ["Sr", 0.5128, 0.6075, 0.713], ["O", 0.2906, 0.3418, 0.8589], ["Sr", 0.3321, 0.3217, 0.9019], ["O", 0.9149, 0.3497, 0.6889], ["Mg", 0.02, 0.1777, 0.9512], ["O", 0.4962, 0.4971, 0.9678], ["O", 0.5073, 0.2449, 0.6183], ["O", 0.3625, 0.544, 0.9178], ["O", 0.0129, 0.0167, 0.5702], ["Sr", 0.734, 0.6055, 0.7769], ["Sr", 0.0218, 0.7241, 0.8707], ["O", 0.6593, 0.8232, 0.5687], ["O", 0.593, 0.0081, 0.7936], ["O", 0.8241, 0.3289, 0.9161], ["O", 0.1424, 0.7734, 0.6854], ["O", 0.768, 0.3963, 0.7974], ["Sr", 0.5622, 0.2084, 0.7781], ["O", 0.1663, 0.2214, 0.6487], ["O", 0.9934, 0.4845, 0.968], ["O", 0.7216, 0.1227, 0.6399], ["O", 0.4368, 0.1055, 0.9157], ["Mg", 0.6824, 0.9942, 0.9509], ["O", 0.1986, 0.6282, 0.8035], ["O", 0.4639, 0.8516, 0.6189], ["Mg", 0.7929, 0.4241, 0.8857], ["Sr", 0.7054, 0.0192, 0.5971], ["O", 0.4983, 0.4866, 0.568], ["O", 0.1704, 0.4192, 0.7444], ["O", 0.5175, 0.4344, 0.7515], ["Sr", 0.2199, 0.217, 0.5979], ["O", 0.6955, 0.8729, 0.7031], ["Sr", 0.1552, 0.9812, 0.6588], ["Sr", 0.7749, 0.2466, 0.8337], ["Sr", 0.9151, 0.8574, 0.7251], ["Sr", 0.9094, 0.0376, 0.8845], ["O", 0.7878, 0.8518, 0.7642], ["O", 0.3629, 0.1096, 0.8172], ["Sr", 0.4481, 0.3496, 0.6561], ["O", 0.3332, 0.6685, 0.9684], ["Sr", 0.0348, 0.4814, 0.5815], ["O", 0.8487, 0.6538, 0.5683], ["Sr", 0.6807, 0.1038, 0.6854], ["O", 0.8418, 0.1645, 0.9678], ["O", 0.9173, 0.6037, 0.7437], ["O", 0.305, 0.5507, 0.6875], ["Sr", 0.7132, 0.4074, 0.7196], ["Sr", 0.6582, 0.6545, 0.9355], ["O", 0.667, 0.544, 0.687], ["Sr", 0.3686, 0.5823, 0.778], ["O", 0.6721, 0.3344, 0.5666], ["O", 0.2594, 0.935, 0.6204], ["Sr", 0.3342, 0.9973, 0.7139], ["Sr", 0.464, 0.646, 0.5958], ["Sr", 0.7258, 0.8968, 0.8079], ["Mg", 0.3306, 0.8572, 0.5905], ["Sr", 0.1247, 0.3016, 0.6998], ["O", 0.1167, 0.9862, 0.8731], ["O", 0.1706, 0.833, 0.9657], ["Sr", 0.1721, 0.9996, 0.9342], ["O", 0.6639, 0.8281, 0.9674], ["O", 0.1668, 0.3377, 0.9694], ["Mg", 0.493, 0.1663, 0.9518], ["O", 0.1669, 0.3574, 0.5685], ["O", 0.3037, 0.6714, 0.5676], ["Sr", 0.2735, 0.7096, 0.6513], ["O", 0.898, 0.101, 0.8396], ["O", 0.5756, 0.637, 0.8086], ["O", 0.164, 0.7169, 0.9049], ["O", 0.5438, 0.5593, 0.6306], ["Sr", 0.9964, 0.4824, 0.7739], ["O", 0.8142, 0.6089, 0.899], ["O", 0.8541, 0.2093, 0.5679], ["Sr", 0.1396, 0.1276, 0.8305], ["Sr", 0.3746, 0.0638, 0.865], ["Sr", 0.9792, 0.6436, 0.9384], ["Sr", 0.2509, 0.2585, 0.758], ["Sr", 0.3803, 0.8057, 0.9294], ["O", 0.663, 0.3233, 0.968], ["Sr", 0.1613, 0.6167, 0.7181], ["O", 0.5174, 0.0071, 0.9669], ["O", 0.0457, 0.5318, 0.6268], ["Sr", 0.0144, 0.8366, 0.5983], ["Sr", 0.329, 0.8741, 0.7921], ["Sr", 0.169, 0.4578, 0.8361], ["Sr", 0.4739, 0.4042, 0.8264], ["Mg", 0.5017, 0.1806, 0.5832], ["O", 0.4992, 0.0077, 0.5684], ["O", 0.3614, 0.7921, 0.7479], ["O", 0.4408, 0.0846, 0.6725], ["O", 0.3358, 0.1608, 0.566], ["Mg", 0.6393, 0.1501, 0.9035], ["O", 0.0802, 0.2016, 0.9154], ["O", 0.9645, 0.4574, 0.863], ["Sr", 0.0961, 0.4504, 0.9031], ["O", 0.6636, 0.9855, 0.9135], ["O", 0.0053, 0.0069, 0.9667], ["Sr", 0.9738, 0.2979, 0.645]]}, "structure_after_r2scan": {"lattice_angstrom": [[9.228, 5.328, 0.0], [-9.228, 5.328, 0.0], [0.0, 0.0, 51.204]], "sites_fractional": [["Si", 0.9989, 0.5025, 0.5248], ["Si", 0.1628, 0.8344, 0.5353], ["Si", 0.0014, 0.0065, 0.5377], ["Si", 0.1717, 0.3393, 0.5369], ["Si", 0.3288, 0.6684, 0.5359], ["Si", 0.3341, 0.168, 0.5344], ["Si", 0.5004, 0.4995, 0.5365], ["Si", 0.6661, 0.833, 0.5375], ["Si", 0.4987, 0.001, 0.5357], ["Si", 0.667, 0.334, 0.5351], ["Si", 0.8344, 0.6685, 0.5364], ["Si", 0.8341, 0.1727, 0.5371], ["C", 0.166, 0.6699, 0.5217], ["C", 0.3319, 0.9991, 0.5228], ["C", 0.1671, 0.1708, 0.5237], ["C", 0.3348, 0.5041, 0.5238], ["C", 0.4988, 0.8338, 0.5241], ["C", 0.5013, 0.3352, 0.5226], ["C", 0.6674, 0.6676, 0.524], ["C", 0.833, 0.0034, 0.5249], ["C", 0.6665, 0.1672, 0.5233], ["C", 0.8314, 0.5016, 0.5222], ["C", 0.9984, 0.8371, 0.5238], ["C", 0.0022, 0.3357, 0.523], ["Si", 0.1679, 0.6683, 0.4847], ["Si", 0.3329, 0.9999, 0.4862], ["Si", 0.1668, 0.1675, 0.4867], ["Si", 0.3344, 0.5007, 0.4867], ["Si", 0.5003, 0.8332, 0.4868], ["Si", 0.4999, 0.3334, 0.4862], ["Si", 0.6669, 0.6674, 0.4869], ["Si", 0.8326, 1.0, 0.4873], ["Si", 0.6658, 0.1655, 0.4865], ["Si", 0.8315, 0.5002, 0.4849], ["Si", 0.9993, 0.835, 0.4868], ["Si", 0.0005, 0.3321, 0.4853], ["C", 0.1667, 0.5, 0.4738], ["C", 0.3333, 0.8333, 0.4738], ["C", 0.1667, 1.0, 0.4738], ["C", 0.3333, 0.3333, 0.4738], ["C", 0.5, 0.6667, 0.4738], ["C", 0.5, 0.1667, 0.4738], ["C", 0.6667, 0.5, 0.4738], ["C", 0.8333, 0.8333, 0.4738], ["C", 0.6667, 1.0, 0.4738], ["C", 0.8333, 0.3333, 0.4738], ["C", 0.0, 0.6667, 0.4738], ["C", 0.0, 0.1667, 0.4738], ["Si", 0.1667, 0.5, 0.4368], ["Si", 0.3333, 0.8333, 0.4368], ["Si", 0.1667, 1.0, 0.4368], ["Si", 0.3333, 0.3333, 0.4368], ["Si", 0.5, 0.6667, 0.4368], ["Si", 0.5, 0.1667, 0.4368], ["Si", 0.6667, 0.5, 0.4368], ["Si", 0.8333, 0.8333, 0.4368], ["Si", 0.6667, 1.0, 0.4368], ["Si", 0.8333, 0.3333, 0.4368], ["Si", 0.0, 0.6667, 0.4368], ["Si", 0.0, 0.1667, 0.4368], ["C", 0.1667, 0.6667, 0.4245], ["C", 0.3333, 0.0, 0.4245], ["C", 0.1667, 0.1667, 0.4245], ["C", 0.3333, 0.5, 0.4245], ["C", 0.5, 0.8333, 0.4245], ["C", 0.5, 0.3333, 0.4245], ["C", 0.6667, 0.6667, 0.4245], ["C", 0.8333, 0.0, 0.4245], ["C", 0.6667, 0.1667, 0.4245], ["C", 0.8333, 0.5, 0.4245], ["C", 0.0, 0.8333, 0.4245], ["C", 0.0, 0.3333, 0.4245], ["Si", 0.1667, 0.6667, 0.3877], ["Si", 0.3333, 0.0, 0.3877], ["Si", 0.1667, 0.1667, 0.3877], ["Si", 0.3333, 0.5, 0.3877], ["Si", 0.5, 0.8333, 0.3877], ["Si", 0.5, 0.3333, 0.3877], ["Si", 0.6667, 0.6667, 0.3877], ["Si", 0.8333, 0.0, 0.3877], ["Si", 0.6667, 0.1667, 0.3877], ["Si", 0.8333, 0.5, 0.3877], ["Si", 0.0, 0.8333, 0.3877], ["Si", 0.0, 0.3333, 0.3877], ["C", 1.0, 0.5, 0.3755], ["C", 0.1667, 0.8333, 0.3755], ["C", 0.0, 0.0, 0.3755], ["C", 0.1667, 0.3333, 0.3755], ["C", 0.3333, 0.6667, 0.3755], ["C", 0.3333, 0.1667, 0.3755], ["C", 0.5, 0.5, 0.3755], ["C", 0.6667, 0.8333, 0.3755], ["C", 0.5, 1.0, 0.3755], ["C", 0.6667, 0.3333, 0.3755], ["C", 0.8333, 0.6667, 0.3755], ["C", 0.8333, 0.1667, 0.3755], ["Si", 1.0, 0.5, 0.3385], ["Si", 0.1667, 0.8333, 0.3385], ["Si", 0.0, 0.0, 0.3385], ["Si", 0.1667, 0.3333, 0.3385], ["Si", 0.3333, 0.6667, 0.3385], ["Si", 0.3333, 0.1667, 0.3385], ["Si", 0.5, 0.5, 0.3385], ["Si", 0.6667, 0.8333, 0.3385], ["Si", 0.5, 1.0, 0.3385], ["Si", 0.6667, 0.3333, 0.3385], ["Si", 0.8333, 0.6667, 0.3385], ["Si", 0.8333, 0.1667, 0.3385], ["C", 0.1667, 0.6667, 0.3262], ["C", 0.3333, 0.0, 0.3262], ["C", 0.1667, 0.1667, 0.3262], ["C", 0.3333, 0.5, 0.3262], ["C", 0.5, 0.8333, 0.3262], ["C", 0.5, 0.3333, 0.3262], ["C", 0.6667, 0.6667, 0.3262], ["C", 0.8333, 0.0, 0.3262], ["C", 0.6667, 0.1667, 0.3262], ["C", 0.8333, 0.5, 0.3262], ["C", 0.0, 0.8333, 0.3262], ["C", 0.0, 0.3333, 0.3262], ["H", 0.1667, 0.6667, 0.3053], ["H", 0.3333, 0.0, 0.3053], ["H", 0.1667, 0.1667, 0.3053], ["H", 0.3333, 0.5, 0.3053], ["H", 0.5, 0.8333, 0.3053], ["H", 0.5, 0.3333, 0.3053], ["H", 0.6667, 0.6667, 0.3053], ["H", 0.8333, 0.0, 0.3053], ["H", 0.6667, 0.1667, 0.3053], ["H", 0.8333, 0.5, 0.3053], ["H", 0.0, 0.8333, 0.3053], ["H", 0.0, 0.3333, 0.3053], ["Si", 0.0001, 0.4979, 1.0], ["Si", 0.1662, 0.8315, 0.9981], ["Si", 0.9985, 0.9964, 0.9991], ["Si", 0.1661, 0.3328, 0.0011], ["Si", 0.3321, 0.6686, 0.0003], ["Si", 0.3293, 0.1655, 0.9994], ["Si", 0.4998, 0.4977, 0.9996], ["Si", 0.6641, 0.8279, 0.9998], ["Si", 0.5004, 0.9983, 0.9998], ["Si", 0.6646, 0.3332, 0.0005], ["Si", 0.8313, 0.6658, 0.9992], ["Si", 0.8341, 0.1638, 0.0015], ["C", 0.1647, 0.666, 0.0119], ["C", 0.333, 0.9989, 0.0111], ["C", 0.1643, 0.1645, 0.0122], ["C", 0.3335, 0.5004, 0.0122], ["C", 0.5001, 0.8333, 0.0122], ["C", 0.4975, 0.331, 0.0121], ["C", 0.6652, 0.6639, 0.0122], ["C", 0.8319, 0.9962, 0.012], ["C", 0.667, 0.1658, 0.0121], ["C", 0.8328, 0.4992, 0.0119], ["C", 0.0001, 0.8319, 0.0113], ["C", 0.999, 0.3315, 0.0128], ["Si", 0.1659, 0.6667, 0.0489], ["Si", 0.333, 0.9995, 0.0486], ["Si", 0.1663, 0.1659, 0.049], ["Si", 0.3336, 0.5002, 0.0491], ["Si", 0.5, 0.8334, 0.0491], ["Si", 0.4994, 0.333, 0.049], ["Si", 0.6663, 0.6661, 0.049], ["Si", 0.8332, 0.999, 0.0491], ["Si", 0.6666, 0.1664, 0.0492], ["Si", 0.8333, 0.5002, 0.0489], ["Si", 0.0002, 0.8331, 0.0485], ["Si", 0.9997, 0.3331, 0.0495], ["C", 0.1667, 0.5, 0.0614], ["C", 0.3333, 0.8333, 0.0614], ["C", 0.1667, 1.0, 0.0614], ["C", 0.3333, 0.3333, 0.0614], ["C", 0.5, 0.6667, 0.0614], ["C", 0.5, 0.1667, 0.0614], ["C", 0.6667, 0.5, 0.0614], ["C", 0.8333, 0.8333, 0.0614], ["C", 0.6667, 1.0, 0.0614], ["C", 0.8333, 0.3333, 0.0614], ["C", 0.0, 0.6667, 0.0614], ["C", 0.0, 0.1667, 0.0614], ["Si", 0.1667, 0.5, 0.0983], ["Si", 0.3333, 0.8333, 0.0983], ["Si", 0.1667, 1.0, 0.0983], ["Si", 0.3333, 0.3333, 0.0983], ["Si", 0.5, 0.6667, 0.0983], ["Si", 0.5, 0.1667, 0.0983], ["Si", 0.6667, 0.5, 0.0983], ["Si", 0.8333, 0.8333, 0.0983], ["Si", 0.6667, 1.0, 0.0983], ["Si", 0.8333, 0.3333, 0.0983], ["Si", 0.0, 0.6667, 0.0983], ["Si", 0.0, 0.1667, 0.0983], ["C", 0.1667, 0.6667, 0.1107], ["C", 0.3333, 0.0, 0.1107], ["C", 0.1667, 0.1667, 0.1107], ["C", 0.3333, 0.5, 0.1107], ["C", 0.5, 0.8333, 0.1107], ["C", 0.5, 0.3333, 0.1107], ["C", 0.6667, 0.6667, 0.1107], ["C", 0.8333, 0.0, 0.1107], ["C", 0.6667, 0.1667, 0.1107], ["C", 0.8333, 0.5, 0.1107], ["C", 0.0, 0.8333, 0.1107], ["C", 0.0, 0.3333, 0.1107], ["Si", 0.1667, 0.6667, 0.1475], ["Si", 0.3333, 0.0, 0.1475], ["Si", 0.1667, 0.1667, 0.1475], ["Si", 0.3333, 0.5, 0.1475], ["Si", 0.5, 0.8333, 0.1475], ["Si", 0.5, 0.3333, 0.1475], ["Si", 0.6667, 0.6667, 0.1475], ["Si", 0.8333, 0.0, 0.1475], ["Si", 0.6667, 0.1667, 0.1475], ["Si", 0.8333, 0.5, 0.1475], ["Si", 0.0, 0.8333, 0.1475], ["Si", 0.0, 0.3333, 0.1475], ["C", 1.0, 0.5, 0.1597], ["C", 0.1667, 0.8333, 0.1597], ["C", 0.0, 0.0, 0.1597], ["C", 0.1667, 0.3333, 0.1597], ["C", 0.3333, 0.6667, 0.1597], ["C", 0.3333, 0.1667, 0.1597], ["C", 0.5, 0.5, 0.1597], ["C", 0.6667, 0.8333, 0.1597], ["C", 0.5, 1.0, 0.1597], ["C", 0.6667, 0.3333, 0.1597], ["C", 0.8333, 0.6667, 0.1597], ["C", 0.8333, 0.1667, 0.1597], ["Si", 1.0, 0.5, 0.1967], ["Si", 0.1667, 0.8333, 0.1967], ["Si", 0.0, 0.0, 0.1967], ["Si", 0.1667, 0.3333, 0.1967], ["Si", 0.3333, 0.6667, 0.1967], ["Si", 0.3333, 0.1667, 0.1967], ["Si", 0.5, 0.5, 0.1967], ["Si", 0.6667, 0.8333, 0.1967], ["Si", 0.5, 1.0, 0.1967], ["Si", 0.6667, 0.3333, 0.1967], ["Si", 0.8333, 0.6667, 0.1967], ["Si", 0.8333, 0.1667, 0.1967], ["C", 0.1667, 0.6667, 0.209], ["C", 0.3333, 0.0, 0.209], ["C", 0.1667, 0.1667, 0.209], ["C", 0.3333, 0.5, 0.209], ["C", 0.5, 0.8333, 0.209], ["C", 0.5, 0.3333, 0.209], ["C", 0.6667, 0.6667, 0.209], ["C", 0.8333, 0.0, 0.209], ["C", 0.6667, 0.1667, 0.209], ["C", 0.8333, 0.5, 0.209], ["C", 0.0, 0.8333, 0.209], ["C", 0.0, 0.3333, 0.209], ["H", 0.1667, 0.6667, 0.2299], ["H", 0.3333, 0.0, 0.2299], ["H", 0.1667, 0.1667, 0.2299], ["H", 0.3333, 0.5, 0.2299], ["H", 0.5, 0.8333, 0.2299], ["H", 0.5, 0.3333, 0.2299], ["H", 0.6667, 0.6667, 0.2299], ["H", 0.8333, 0.0, 0.2299], ["H", 0.6667, 0.1667, 0.2299], ["H", 0.8333, 0.5, 0.2299], ["H", 0.0, 0.8333, 0.2299], ["H", 0.0, 0.3333, 0.2299], ["O", 0.1554, 0.0789, 0.727], ["O", 0.6366, 0.2338, 0.8701], ["Sr", 0.6263, 0.9482, 0.7471], ["Sr", 0.927, 0.5781, 0.6619], ["Mg", 0.4345, 0.0427, 0.6338], ["O", 0.8246, 0.6655, 0.9676], ["O", 0.2304, 0.3632, 0.8092], ["Sr", 0.7061, 0.7636, 0.6587], ["Sr", 0.6643, 0.4972, 0.5991], ["O", 0.5932, 0.1508, 0.7318], ["O", 0.1573, 0.8157, 0.5666], ["O", 0.3269, 0.1637, 0.9672], ["Mg", 0.3276, 0.5041, 0.9555], ["Mg", 0.8233, 0.3233, 0.9539], ["O", 0.912, 0.7713, 0.642], ["Sr", 0.5268, 0.5949, 0.7151], ["O", 0.3324, 0.2966, 0.8621], ["Sr", 0.3402, 0.3224, 0.9073], ["O", 0.9081, 0.3415, 0.6892], ["Mg", 0.0155, 0.1744, 0.9518], ["O", 0.4934, 0.4949, 0.9675], ["O", 0.5286, 0.2445, 0.6189], ["O", 0.352, 0.541, 0.9182], ["O", 0.012, 0.0181, 0.5694], ["Sr", 0.721, 0.6038, 0.7792], ["Sr", 0.0197, 0.7168, 0.8706], ["O", 0.658, 0.8265, 0.5693], ["O", 0.5859, 0.0145, 0.7937], ["O", 0.8188, 0.3217, 0.917], ["O", 0.1495, 0.7576, 0.6844], ["O", 0.755, 0.4024, 0.8003], ["Sr", 0.5609, 0.2168, 0.7768], ["O", 0.1784, 0.2158, 0.658], ["O", 0.9928, 0.4832, 0.9679], ["O", 0.7662, 0.0747, 0.6428], ["O", 0.437, 0.1141, 0.9157], ["Mg", 0.6779, 0.9921, 0.9517], ["O", 0.1967, 0.6489, 0.8068], ["O", 0.4387, 0.8607, 0.6199], ["Mg", 0.7905, 0.4177, 0.8866], ["Sr", 0.6967, 0.02, 0.5978], ["O", 0.4965, 0.4917, 0.5682], ["O", 0.1435, 0.4112, 0.7498], ["O", 0.4877, 0.4418, 0.7589], ["Sr", 0.2125, 0.1985, 0.5967], ["O", 0.6984, 0.8619, 0.7056], ["Sr", 0.1441, 0.9667, 0.6593], ["Sr", 0.7901, 0.2524, 0.835], ["Sr", 0.9167, 0.8554, 0.7298], ["Sr", 0.8941, 0.0167, 0.8866], ["O", 0.7818, 0.8513, 0.7675], ["O", 0.332, 0.1231, 0.8051], ["Sr", 0.4563, 0.3474, 0.6573], ["O", 0.332, 0.6707, 0.9687], ["Sr", 0.0325, 0.4659, 0.5825], ["O", 0.8395, 0.6507, 0.5677], ["Sr", 0.675, 0.086, 0.683], ["O", 0.8386, 0.1624, 0.968], ["O", 0.9099, 0.6053, 0.7466], ["O", 0.3092, 0.54, 0.693], ["Sr", 0.7513, 0.4014, 0.717], ["Sr", 0.6591, 0.657, 0.9369], ["O", 0.668, 0.524, 0.6877], ["Sr", 0.359, 0.581, 0.7795], ["O", 0.6759, 0.3395, 0.5667], ["O", 0.243, 0.9712, 0.6168], ["Sr", 0.3382, 0.0001, 0.7145], ["Sr", 0.459, 0.6498, 0.5953], ["Sr", 0.7091, 0.8959, 0.8107], ["Mg", 0.319, 0.8597, 0.5892], ["Sr", 0.1308, 0.2905, 0.7047], ["O", 0.0989, 0.9697, 0.8721], ["O", 0.168, 0.8308, 0.9659], ["Sr", 0.1656, 0.9967, 0.9361], ["O", 0.6618, 0.8269, 0.9678], ["O", 0.1645, 0.3361, 0.9691], ["Mg", 0.491, 0.1657, 0.9524], ["O", 0.1678, 0.3519, 0.5686], ["O", 0.299, 0.6709, 0.5673], ["Sr", 0.2891, 0.6809, 0.6544], ["O", 0.8791, 0.0797, 0.8425], ["O", 0.5552, 0.6388, 0.8119], ["O", 0.1605, 0.7084, 0.9048], ["O", 0.5334, 0.5671, 0.6324], ["Sr", 0.9926, 0.4911, 0.7784], ["O", 0.8123, 0.6031, 0.8994], ["O", 0.8507, 0.2044, 0.5683], ["Sr", 0.1276, 0.1317, 0.8336], ["Sr", 0.3691, 0.0921, 0.868], ["Sr", 0.9775, 0.642, 0.9389], ["Sr", 0.2328, 0.2433, 0.7663], ["Sr", 0.3749, 0.8035, 0.9301], ["O", 0.6598, 0.3238, 0.9682], ["Sr", 0.1679, 0.6156, 0.7205], ["O", 0.514, 0.0063, 0.9669], ["O", 0.067, 0.517, 0.6289], ["Sr", 0.9983, 0.8341, 0.5964], ["Sr", 0.3219, 0.8876, 0.7907], ["Sr", 0.2113, 0.514, 0.8406], ["Sr", 0.4714, 0.395, 0.8241], ["Mg", 0.5084, 0.1836, 0.5827], ["O", 0.4953, 0.0061, 0.5683], ["O", 0.3582, 0.8011, 0.7482], ["O", 0.434, 0.0749, 0.6716], ["O", 0.3431, 0.167, 0.5659], ["Mg", 0.6371, 0.1436, 0.9038], ["O", 0.0769, 0.1934, 0.9157], ["O", 0.9731, 0.4541, 0.864], ["Sr", 0.0865, 0.4403, 0.9059], ["O", 0.658, 0.9773, 0.9141], ["O", 0.0007, 0.0036, 0.967], ["Sr", 0.9936, 0.2811, 0.648]]}, "definitions": "The barrier for holes is the channel's valence edge less the insulator's, and that for electrons is the insulator's conduction edge less the channel's. By our own rule, the glass's valence edge passes over one filled level for every 20 anions, which in oxides usually puts it 0.2 to 0.7 eV under the highest, and with nitrogen can put it further. Its conduction edge passes over up to as many empty levels that are spread over fewer than ten atoms.", "run_times": ["r²SCAN and HSE06 on the channel's crystal (8 atoms): 8 s on 16 vCPUs (Intel Xeon).", "melt, quench and vibrations of the glass with PET-MAD, 6 runs (110 atoms): 1,701 to 2,383 s each on 4 vCPUs (AMD EPYC).", "r²SCAN relaxation of the glass in the DFT code, 6 runs (110 atoms): 141 to 866 s each on 16 vCPUs (AMD EPYC, Intel Xeon).", "levels of the glass in the DFT code, once with HSE06 and twice with dielectric-dependent PBE0, 6 runs (110 atoms): 374 to 1,524 s each on 16 vCPUs (AMD EPYC, Intel Xeon).", "melt and quench of the insulator on the channel with PET-MAD, 10 runs (280 atoms): 1,104 to 1,965 s each on 16 vCPUs (AMD EPYC).", "r²SCAN relaxation of the stack in the DFT code, 10 runs (376 atoms): 377 to 716 s each on 16 vCPUs (Intel Xeon)."]}